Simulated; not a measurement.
{"formula": "Tb2Mg3Ni2", "space_group": "Cmmm", "property": "orbital make-up of the electronic states", "method": {"name": "r²SCAN, with Löwdin's projections of the states", "program": "our DFT code", "known_error": "In our tests on 61 crystals, our DFT code and VASP agreed within 0.05 eV on a centre and 1 point on a share nine times in ten, but another choice of orbitals often changes a share by 10 to 60% of itself, and typically moves a centre by 0.1 eV, or by 0.3 for an early metal's d and 0.7 for a metal's p."}, "notes": ["Our DFT code projects the states on free atoms' orbitals, made orthogonal by Löwdin's method, and our own script averages over energy, so counts and shares are approximate.", "A shell's centre is the mean energy of the middle 80% of its filled states, over all its element's atoms, and its marks are the means around their 10% and 90% points. Its count includes its share of the bonds, so a formally empty shell has one too.", "Energies are from the Fermi level, and states are counted down to −12 eV, or −17 for Tb 5d. A shell may have gaps between its marks, so its centre is a mean and needn't be a level. Weight in a distant band can pull a mark far out, and the centre too.", "Densities of states are of both spins, and are converged to about 5%, except beside narrow peaks and in dips. Those at the Fermi level are averaged over about 0.1 eV, so beside a steep edge they take in its tail.", "The rest of the states lies in shells that aren't named, such as most elements' outer s, or in no orbital, as between the atoms. Most metals' empty p shells aren't projected on, so their neighbours' counts and shares take in part of that weight.", "The d shell of Tb is wide enough to take in part of the neighbours' states, so its weight in the filled states and at the Fermi level can be too high.", "The remaining notes are on the crystal's structure and ground state.", "Tb is calculated as trivalent, with its 4f electrons held in the core, so their moment and levels are left out. Its PAW file is pslibrary's, regenerated with an added f projector that was set by agreement with VASP."], "structure": {"cell": {"a": 3.93, "b": 21.262, "c": 3.592}, "sites": [["Tb", "4i", 0, 0.1774, 0], ["Mg", "2a", 0, 0, 0], ["Mg", "4j", 0, 0.4198, 0.5], ["Ni", "4j", 0, 0.2862, 0.5]], "relaxed_in": "r²SCAN", "starting_structure": "a measured one from the Crystallography Open Database"}, "values": {"filled_shells": {"Tb 5d": {"electrons_per_atom": 2.5, "centre_eV": -2.09, "lower_mark_eV": -3.8, "upper_mark_eV": -0.4}, "Ni 3d": {"electrons_per_atom": 8.9, "centre_eV": -1.93, "lower_mark_eV": -2.9, "upper_mark_eV": -1.0}}, "states_at_the_fermi_level_per_eV_per_atom": 0.63, "mean_states_per_eV_per_atom_in_ranges_from_the_fermi_level": {"−1.5 to 0 eV": 0.9, "−0.3 to 0 eV": 0.55, "0 to 0.3 eV": 0.61, "0 to 1.5 eV": 0.62}, "shares_at_the_fermi_level_percent": {"Tb 5d": 40, "Ni 3d": 22, "the rest": 38}, "states_at_the_fermi_level_per_eV_per_atom_of_its_element": {"Tb 5d": 0.88, "Ni 3d": 0.48}}, "ground_state": {"method": "r²SCAN", "program": "our DFT code", "energy_above_hull_meV_per_atom": 0, "magnetic_order_without_4f_moments": "none"}, "notes_on_the_results": {"notes": ["Within 1.5 eV of the Fermi level the density of states, per eV and atom and averaged over about 0.1 eV, is highest (2.05) at the lower end of that range. Within 1.5 eV of the Fermi level it is lowest (0.49) at +0.50 eV."]}, "run_times": {"this_property": ["Our DFT code, r²SCAN single point with density of states (7 atoms, 810 k-points, 5,202-point k-mesh for the density of states): 35 s on 16 vCPUs (AMD EPYC)."]}}